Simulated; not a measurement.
{"formula": "Sc2Ni2Be", "space_group": "C2/c", "property": "electric field gradients and quadrupole couplings", "method": {"name": "r²SCAN", "program": "our DFT code", "known_error": "In our tests on 74 crystals, 83 quadrupole couplings of various elements lay typically 10% from the measured ones, and within 25% four times in five, though small ones can be far off."}, "notes": ["The gradients are for atoms at rest. Vzz is the tensor's principal value of largest size. A coupling is the size of eQVzz/h, for the isotope's tabulated quadrupole moment Q (Stone, IAEA, INDC(NDS)-0833, 2021).", "The gradient at Ni is less sure than the known error says. In our repeats of gradients over 0.3 × 10²¹ V/m² that passed our other checks, our DFT code's and VASP's sizes differed by over a quarter at 17 of 48 sites of Ni and 12 of 44 of Ir, against 4% of all others."], "caution": "Some of these results are doubtful; see the notes after them.", "structure": {"cell": {"a": 8.731, "b": 5.013, "c": 6.892, "beta": 103.98}, "sites": [["Sc", "8f", 0.1499, 0.1402, 0.1495], ["Ni", "8f", 0.1278, 0.3681, 0.5016], ["Be", "4e", 0, 0.6397, 0.25]], "relaxed_in": "r²SCAN", "starting_structure": "a calculated one from the Alexandria database"}, "values": {"sites": {"Sc": {"Vzz_1e21_V_per_m2": 2.6, "asymmetry": 0.59, "Vzz_axis": "at 53° to its shortest bond (to Ni)", "isotope": "45Sc", "quadrupole_coupling_size_MHz": 13.8, "highest_NQR_line_MHz": 2.86}, "Ni": {"Vzz_1e21_V_per_m2": 5.19, "asymmetry": 0.81, "isotope": "61Ni", "quadrupole_coupling_size_MHz": 20.3, "highest_NQR_line_MHz": 11.2}, "Be": {"Vzz_1e21_V_per_m2": -0.26, "asymmetry": 0.46, "isotope": "9Be", "quadrupole_coupling_size_MHz": 0.335, "highest_NQR_line_MHz": 0.173}}}, "ground_state": {"method": "r²SCAN", "program": "our DFT code", "energy_above_hull_meV_per_atom": 13, "magnetic_order": "none"}, "notes_on_the_results": {"notes": ["At Ni and Be, a coarser mesh of k-points may change the gradient by up to a quarter, or by 0.04 × 10²¹ V/m² where it is small.", "Where the asymmetry is near 1, Vzz's sign and axis say little.", "The remaining notes are on the crystal's structure and ground state.", "Another structure of this formula, one built by analogy with a form of Sc₂Ni₂Zn, in space group Immm, lies 11 meV per atom below the crystal."]}, "run_times": {"this_property": ["Our DFT code, r²SCAN single point with electric field gradients, 2 runs (10 atoms): 10 s (1,280 k-points) and 22 s (2,816 k-points) on 16 vCPUs (AMD EPYC)."]}}